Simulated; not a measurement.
{"fragment": "SiH2I2", "formula": "SiH2I2", "covered_by": "CH3*, 12 in the cell, or 7.9 a nm²", "face": "TaSi₂(10-12)", "about": "Part of a network of reactions for the thermal atomic layer deposition of TaSi2 on itself. The slab was cut from the crystal at rev-vdW-DF2's lattice (a = 4.800, c = 6.586 Å), and is 7.6 Å thick, with its lowest 52% of atoms held and Si outermost. In rev-vdW-DF2 it had the lowest surface energy of 24 endings of 6 low-index faces that aren't polar, each in its smallest cell, at chemical potentials midway between those of the film's equilibria with its two neighbouring solids. In rev-vdW-DF2's tests of this slab with Cl, CO and an adatom, a finer k-mesh than the energies' moved an energy of adsorption by up to 0.009 eV (0.6%), a wider cell (where the site was the same) by 0.01 eV (0.7%), and more held layers by 0.06 eV (3.8%), where the percentages are of those energies' mean size.", "method": "Plane-wave PAW DFT in our DFT code. rev-vdW-DF2 made the structures and vibrations, from starts that learned potentials proposed, and r²SCAN+rVV10, optB88-vdW and RPBE are single points on those structures. optB88-vdW is close kin to rev-vdW-DF2, so their agreement shows little. RPBE has no dispersion, so it binds large fragments too weakly, to the slab and to each other. A star marks what is adsorbed. Energies are electronic, with no zero-point energy unless they say so. PET-MAD ran with D3 dispersion. The slab is Ta27Si60, with its lowest 45 atoms held, in a cell of 1.53 nm² by 27.5 Å, with a dipole correction. Its k-mesh is 2×2 shifted for structures and 3×3 shifted for energies, which are extrapolated from a Gaussian smearing of 0.2 eV. Each energy had a search for lower electronic states. rev-vdW-DF2's also tested for a magnet, and the other methods have spin only where it found one. In a bond or a structure the slab's atoms are marked (s) and the layer's (l), and z is from the slab's highest atom under the layer alone. Atoms count as bonded within 1.22 times the sum of their covalent radii plus 0.1 Å, and hollows of different stacking aren't told apart. Wavenumbers are with the slab held still, so by the reduced mass the stretch of a bond to one of its atoms is too low, by up to about half where that atom is much the lighter. The layer is held still too, so the stretch of a heavy atom's bond to one of its light atoms can be several times too low. The layer's copies are spectators, and whatever the equation names is added to them. Every structure has that same count, which stay whole on the slab but are arranged anew, and its energy is taken against the layer alone, as its own search arranged it, which needn't be the lowest way. What is added can squeeze the spectators into the rest of a small cell, which can cost more than on a wide face at this coverage. Only a metal atom that is added, bare or in a complex, may bond to spectators, and not if one of its ligands is their like. Any other bond to one counts as another species, and so as another step. Whether such a layer would form, or last at a process's temperature, isn't tested here.", "the_layer_alone_in_rev-vdW-DF2": {"copies_by_their_bonds": {"C to 1 Si": 7, "C to 1 Si and 1 Ta; H to 1 Ta": 3, "C to 1 Ta": 2}, "it_rebuilds_the_face": "It moves atoms of the slab by up to about 1.1 Å."}, "known_errors": ["Against 9 binding energies of H, O and small molecules on Ru, Rh and Ir, derived from measurements, the mean absolute error was 0.33 eV (29% of the mean size) in rev-vdW-DF2, 0.49 (43%) in r²SCAN+rVV10, 0.33 (29%) in optB88-vdW and 0.29 (25%) in RPBE. In rev-vdW-DF2, all of them were too strong. RPBE's error is mostly that of NH₃ and two alkanes, which it binds too weakly or not at all. In rev-vdW-DF2, 7 differences between them of over 0.2 eV (0.61 on average) were 25% off, and 100% had the right sign. So rev-vdW-DF2 missed our pass mark (0.2 eV and 25%, with differences under 50% off and 85% right in sign). Trends between faces are barely tested. No measured case had a halogen, a precursor or a large ligand, or was on Mo or a compound.", "That check is of clean faces. Among spectators only two values were checked, water's binding among O on Ru and CO's barrier to burning among O on Rh (with 0.44 of a layer, against the measured 0.5), and the mean absolute error was 0.18 eV (20% of the mean size) in rev-vdW-DF2, 0.33 (37%) in r²SCAN+rVV10, 0.18 (21%) in optB88-vdW and 0.27 (30%) in RPBE. These are too few for a pass.", "A lower arrangement may exist. A fragment that is no step's reactant has seldom had such a start.", "Of 161 random states and tops on covered faces, a search twice as long from another seed found one lower by over 0.1 eV for 29 (18%), by 1.12 eV at most, and only a higher one for 25. It found one for 1 of the 2 that had none.", "In 14 random cases with no spin in the narrower cells, VASP's r²SCAN+rVV10 gave the saddles' heights over their two ends within 0.008 eV of this program's on average (1.0% of their mean size), and 0.04 eV at worst."], "search": "The learned potential PET-MAD relaxed 112 starts, and then 96 changes to the lowest. The starts brought the free molecule down onto the layer or into a hole in it, or took its poses from the clean face, so a lower form may lie behind a barrier. Some were set aside, as it broke up (24 starts); one of the slab's atoms left its site (20 starts). Another learned potential relaxed the lowest again. DFT relaxed 5 of the proposed structures.", "reaction": "SiH2I2(g) → SiH2I2*", "its_energy_eV": {"covered": {"rev-vdW-DF2": -0.45, "r²SCAN+rVV10": -0.51, "optB88-vdW": -0.54, "RPBE": 0.29, "range": "0.83 eV, 185% of their mean size (0.09 eV without RPBE)", "signs": "differ, but only by RPBE's"}, "clean": {"rev-vdW-DF2": -1.16, "r²SCAN+rVV10": -1.15, "optB88-vdW": -1.14, "RPBE": 0.06}}, "rise_from_the_clean_face_eV": {"rev-vdW-DF2": 0.71, "r²SCAN+rVV10": 0.64, "optB88-vdW": 0.6, "RPBE": 0.23, "range": "0.48 eV, 88% of their mean size (0.11 eV without RPBE)", "signs": "agree"}, "in_rev-vdW-DF2": {"bonded": "it lies clear of the slab", "bonded_on_the_clean_face": "I to 1 Si and 1 Ta; Si to 1 Si; I to 1 Ta", "bonds_to_the_slab_Å": "none, and the nearest contact is 3.49 Å", "own_bonds_Å": {"I1–Si2": 2.45, "Si2–H3": 1.49, "Si2–H4": 1.49, "Si2–I5": 2.46}, "bader_charge_e": 0.03, "bader_charges_e": {"I1": -0.5, "Si2": 2.27, "H3": -0.62, "H4": -0.62, "I5": -0.5}, "work_function_eV": {"the_layer_alone": 3.86, "with_it": 3.69}, "wavenumbers_cm-1": "10 15 20 25 31 49 82 311 376 477 644 764 895 2167 2194", "to_the_nearest_spectators_Å": ["I5–H(l) 3.16", "I1–H(l) 3.20", "I1–H(l) 3.35"], "structure_Å": "I1 0.00 0.00 4.14; Si2 2.41 -0.46 4.27; H3 2.86 -0.96 2.95; H4 2.65 -1.44 5.35; I5 3.68 1.58 4.79; H(l) 4.44 0.76 1.83; H(l) -0.85 -1.81 1.65; H(l) -1.73 1.43 1.65"}, "notes": ["SiH2I2* is bound differently on the clean face (I to 1 Si and 1 Ta; Si to 1 Si; I to 1 Ta), so the two faces' values are of unlike states."], "doubts": ["Some of these results are doubtful; see the notes after them."], "notes_on_the_results": {"doubts": ["SiH2I2*, with the layer, moves an atom of the slab by about 1.14 Å, so it doesn't simply lie on the face as that was cut.", "In rev-vdW-DF2 1 of 5 starts of SiH2I2* didn't stay as they were. The lowest of those became SiHI2* + H*, 1.50 eV above the given state, which may be short-lived.", "On PET-MAD 38 of 112 starts of SiH2I2* broke up, so it may split where it reaches the slab, as most of those starts put it in a ready hole in the layer. Its state is only the lowest that stayed whole.", "In rev-vdW-DF2 3 of 5 starts of SiH2I2* on the clean face didn't stay as they were. The lowest of those became SiHI* + H* + I*, 0.74 eV below the given state, which may be short-lived.", "On PET-MAD 26 of 112 starts of SiH2I2* on the clean face broke up, so it may split as it lands. Its state is only the lowest that stayed whole."]}, "run_times": ["a search for a fragment's layers with the learned potential PET-MAD (167 atoms): 6,184 s on 16 vCPUs (AMD EPYC).", "anneals by molecular dynamics, and relaxations with a learned potential, and not DFT (135 atoms): 141 s on one shared H100.", "relaxations with a learned potential, and not DFT, 2 runs (135 to 140 atoms): 2 s each on one shared H100.", "rev-vdW-DF2 relaxation of a slab in our DFT code, 10 runs (135 to 140 atoms): 162 to 487 s each on 16 vCPUs (AMD EPYC, Intel Xeon).", "rev-vdW-DF2 single point on a slab in our DFT code, with a search for lower electronic states, 4 runs (135 to 140 atoms): 101 to 1,307 s each on 16 vCPUs (AMD EPYC, Intel Xeon).", "a search for a fragment's poses with the learned potential PET-MAD (92 atoms): 1,098 s on 16 vCPUs (AMD EPYC).", "a search for a fragment's poses among spectators with the learned potential PET-MAD (140 atoms): 2,315 s on 16 vCPUs (AMD EPYC).", "r²SCAN+rVV10 single point on a slab in our DFT code, with a search for lower electronic states, 2 runs (135 to 140 atoms): 565 to 793 s each on 16 vCPUs (Intel Xeon).", "optB88-vdW single point on a slab in our DFT code, with a search for lower electronic states, 2 runs (135 to 140 atoms): 91 to 169 s each on 16 vCPUs (AMD EPYC, Intel Xeon).", "RPBE single point on a slab in our DFT code, with a search for lower electronic states, 2 runs (135 to 140 atoms): 111 to 126 s each on 16 vCPUs (Intel Xeon).", "rev-vdW-DF2 force constants of an adsorbate by finite differences in our DFT code (140 atoms): 680 s on 16 vCPUs (AMD EPYC).", "rev-vdW-DF2 relaxation with a molecule's height held in our DFT code, with the learned potential PET-MAD choosing the steps, 2 runs (140 atoms): 175 to 342 s each on 16 vCPUs (AMD EPYC)."]}